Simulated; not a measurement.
{"formula": "YAuTe2", "space_group": "Cm", "property": "electric field gradients and quadrupole couplings", "method": {"name": "r²SCAN+rVV10", "program": "dft", "known_error": "These runs use's own PAW data, which differ from the ground state's."}, "notes": ["The gradients are for atoms at rest. Vzz is the tensor's principal value of largest size. A coupling is the size of eQVzz/h, for the isotope's tabulated quadrupole moment Q (Stone, IAEA, INDC(NDS)-0833, 2021). A site's number counts its element's sites in the structure's order.", "Spin–orbit coupling is left out, which can move the gradients at and beside Au and Te. In our tests it moved some heavy elements' by next to nothing, and Bi's in Bi₂Se₃ by over half.", "The remaining notes are on the crystal's structure and ground state.", "Without spin–orbit coupling, a narrow gap in r²SCAN+rVV10 of a compound of Sb, Te, Hg or Tl can be too wide as well as too narrow.", "With spin–orbit coupling a gap in r²SCAN+rVV10 is usually too narrow, so it needn't be nearer the real one than the gap without."], "caution": "The crystal's structure or ground state is in some doubt; see the notes after the results.", "structure": {"cell": {"a": 14.331, "b": 8.097, "c": 4.15, "beta": 105.75}, "sites": [["Y", "2a", 0, 0, 0], ["Y", "2a", 0.4165, 0, 0.9648], ["Au", "4b", 0.0662, 0.2734, 0.4915], ["Te", "2a", 0.1758, 0, 0.7424], ["Te", "2a", 0.6353, 0, 0.1261], ["Te", "4b", 0.3732, 0.2702, 0.4264]], "relaxed_in": "r²SCAN+rVV10", "starting_structure": "a calculated one from the Alexandria database"}, "values": {"sites": {"Y1": {"Vzz_1e21_V_per_m2": -1.48, "asymmetry": 0.74}, "Y2": {"Vzz_1e21_V_per_m2": 1.36, "asymmetry": 0.41}, "Au": {"Vzz_1e21_V_per_m2": 30.8, "asymmetry": 0.15, "Vzz_axis": "at 79° to its shortest bond (to Te)", "isotope": "197Au", "quadrupole_coupling_size_MHz": 408, "highest_NQR_line_MHz": 205}, "Te1": {"Vzz_1e21_V_per_m2": -34.7, "asymmetry": 0.54}, "Te2": {"Vzz_1e21_V_per_m2": -33.6, "asymmetry": 0.31}, "Te3": {"Vzz_1e21_V_per_m2": 31.5, "asymmetry": 0.07}}}, "ground_state": {"method": "r²SCAN+rVV10", "program": "dft", "energy_above_hull_meV_per_atom": 58, "magnetic_order": "none"}, "notes_on_the_results": {"notes": ["Among the atoms of Au, Vzz lies along 2 different directions.", "By Löwdin's projections in the DFT code, Au's d orbitals hold 9.68 electrons, and dxy + dx²−y² − (dxz + dyz)/2 − dz² is +0.01, with z along the axis of Vzz. These counts move charge from anions to cations, so they compare only between sites with like neighbours, and to about 0.03 electron. A positive imbalance makes Vzz more positive, but uneven p orbitals, which aren't counted, often outweigh it.", "The gradient at Au is less sure than the known error says. Those of linear gold(I) were 11 to 38% too small, and those of square-planar gold(III) up to 1.9 mm/s off, most of all where the measured one is near zero.", "The remaining notes are on the crystal's structure and ground state.", "Another structure of this formula, one from Alexandria in space group Cm too but with its atoms arranged differently, lies 15 meV per atom below the crystal."]}, "run_times": {"this_property": ["r²SCAN+rVV10 single point with electric field gradients (8 atoms, 192 k-points): 55 s on 4 vCPUs (Intel Xeon).", "r²SCAN+rVV10 single point (8 atoms, 192 k-points): 54 s on 4 vCPUs (AMD EPYC).", "Together these used 7.3 vCPU-minutes."]}}